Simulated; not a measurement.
{"formula": "EuCuF6", "space_group": "R-3", "property": "refractive index and optical absorption", "method": {"name": "r²SCAN by independent particles, moved to HSE06's gap, without excitons, local fields, phonons or spin–orbit coupling", "program": "dft", "known_error": "We have no test on magnets, and in our tests on 54 other crystals with direct gaps over 1.2 eV, it missed the refractive index measured below the gap by 3% on average."}, "notes": ["Spin–orbit coupling, which is left out, splits a partly filled f shell, and may change the gap and this spectrum markedly.", "The onsets share the error of HSE06's gap. In our tests on 44 magnetic insulators of 3d metals, HSE06 missed the measured gap, mostly an edge of absorption, by 0.7 eV on average, and was usually too wide.", "The remaining notes are on the crystal's structure and ground state.", "r²SCAN puts Eu's filled 4f levels too high, which narrows the gap of a compound of divalent Eu or closes it, and its volume can be 5% too small. It also binds trivalent Eu too weakly, by about 0.6 eV for each Eu atom beyond its usual error, in our test against measurement.", "Beside the open 4f shell of trivalent Ce, Eu or Yb, the gap in r²SCAN usually opens at the 4f levels, and was 4 to 8 times too narrow in our tests on five oxides.", "r²SCAN can choose the wrong magnetic order, or give one to a crystal that really has none."], "caution": "Some of these results are doubtful; see the notes after them.", "structure": {"cell": {"a": 5.181, "c": 14.459}, "sites": [["Eu", "3a", 0, 0, 0], ["Cu", "3b", 0, 0, 0.5], ["F", "18f", 0.0364, 0.3742, 0.2431]], "relaxed_in": "r²SCAN", "starting_structure": "a calculated one from the Alexandria database"}, "values": {"refractive_index_at_long_wavelengths": 1.61, "electronic_permittivity": 2.6, "refractive_index_at_589_nm": 1.64, "refractive_index_at_589_nm_by_polarisation": {"across c": 1.63, "along c": 1.67}, "birefringence_at_long_wavelengths": 0.053, "birefringence_at_589_nm": 0.067, "abbe_number": 25, "onset_of_direct_absorption_at_1_per_μm_eV": 3.95, "onset_above_band_gap_eV": 0.07, "onset_of_direct_absorption_at_10_per_μm_eV": 4.33, "direct_absorption_at_589_nm_per_μm": 0, "efficiency_of_an_ideal_solar_cell_0.5_μm_thick_by_direct_absorption_percent": 0.0}, "ground_state": {"method": "r²SCAN", "program": "dft", "energy_above_hull_meV_per_atom": 60, "magnetic_order": "antiferromagnetic"}, "notes_on_the_results": {"notes": ["Every transition is moved up by 3.02 eV, which makes the least direct gap 3.95 eV, as in HSE06. The band gap in HSE06 is 3.87 eV, and without phonons nothing is absorbed between the two.", "The transition across r²SCAN's least direct gap is forbidden or nearly so: its Kane energy 2|p|²/m is under 0.01 eV. No transition at that point up to 3.0 eV higher has a mean Kane energy of 1 eV.", "The polarisations' onsets lie close together: their spread, from where one reaches 1 per μm to where all do, is 0.03 eV.", "Up to 11 eV, the mean ε₂, smoothed by 0.1 eV, has 5 peaks, of which the lowest in energy and the most prominent are 1.6 at 4.4 eV, 1.6 at 5.1 eV, 2.2 at 6.2 eV and 3.9 at 7.9 eV.", "The shift exceeds the gap that it corrects, so the strength of the absorption near the edge is uncertain. Where that absorption is strong, the index is uncertain too, even at long wavelengths. In a magnet one shift for all transitions is crude, and those within an ion's own shell, which colour many such crystals, are missing. Its magnetic order, with its orbitals, has less symmetry than the given structure, and so adds to any difference between polarisations. Domains, or warmth, would average that part out. r²SCAN misplaces the f levels of Eu, so the transitions from or to them are unreliable.", "The order of its spins splits polarisations that the given structure makes alike, so the spread of the onsets is unsure, and the birefringence may owe something to that order.", "The remaining notes are on the crystal's structure and ground state.", "Its Eu has a moment of about 6 μB, which marks it as trivalent, or nearly so. The real trivalent ion has no moment in its ground state, since its orbital moment, which is left out here, cancels its spin. r²SCAN also puts its one empty majority-spin 4f level at or just above the Fermi level, which closes any real gap or makes it far too narrow.", "In its magnetic order, a distortion strains the crystal by up to 3.0% and shifts atoms by up to 0.06 Å, which is averaged out in the structure that is given."]}, "run_times": {"this_property": ["HSE06 single point with band energies (16 atoms, 36 k-points, bands at 9 k-points, spin-polarised): 26 s on 16 vCPUs (AMD EPYC).", "r²SCAN single point with independent-particle optics (16 atoms, 216 k-points, 151 bands, k·p interpolation between the k-points, spin-polarised): 2.1 min on 16 vCPUs (Intel Xeon).", "r²SCAN single point with independent-particle optics (16 atoms, 216 k-points, 1 k-point for the optics, 45 empty bands, spin-polarised): 4.1 min on 16 vCPUs (Intel Xeon).", "Together these used 1.8 vCPU-hours."]}}